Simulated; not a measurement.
{"formula": "Ca4AuZn3", "space_group": "Pmm2", "property": "Bader charges", "method": {"name": "r²SCAN, with Bader's analysis of the density", "program": "our DFT code", "known_error": "In our tests on over 100 crystals, our DFT code's and VASP's mean charges of an element differed by 0.01 e in the median, and by about 0.3 e at most, in perchlorates, where our DFT code's match a calculation with all the electrons."}, "notes": ["Sites are numbered by element in the order of the structure's list, and are given only where an element's atoms differ by 0.05 e or more.", "A Bader charge is not an oxidation state: in a salt it's usually smaller, and in an alloy it also counts how the atoms share the space.", "Our own script averages the atoms' charges, and gives any maximum of the density on a bond between two like atoms of a non-metal or metalloid to those atoms.", "Electrons between the atoms, as in an electride, count as an atom's unless the density has a maximum there.", "The values leave out spin–orbit coupling."], "values": {"mean_charges_e": {"Ca": 1.33, "Au": -1.77, "Zn": -1.18}, "charges_of_unlike_sites_e": {"Zn1": -0.96, "Zn2": -1.29, "Zn3": -1.29}, "mean_basin_volumes_Å3": {"Ca": 16.5, "Au": 39.2, "Zn": 34.1}}, "structure": {"cell": {"a": 4.237, "b": 4.393, "c": 11.143}, "sites": [["Ca", "1a", 0, 0, 0], ["Ca", "1b", 0, 0.5, 0.2941], ["Ca", "1c", 0.5, 0, 0.5078], ["Ca", "1d", 0.5, 0.5, 0.7927], ["Au", "1a", 0, 0, 0.7164], ["Zn", "1b", 0, 0.5, 0.5841], ["Zn", "1c", 0.5, 0, 0.2104], ["Zn", "1d", 0.5, 0.5, 0.0871]], "relaxed_in": "r²SCAN", "starting_structure": "a calculated one from the Alexandria database"}, "ground_state": {"method": "r²SCAN", "program": "our DFT code", "energy_above_hull_meV_per_atom": 20, "magnetic_order": "none"}, "run_times": {"this_property": ["Our DFT code, r²SCAN single point with Bader charges (8 atoms, 432 k-points): 39 s on 4 vCPUs (AMD EPYC)."]}}